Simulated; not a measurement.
{"defect": "interstitial F", "place": "1.1 Å into the amorphous HfO₂ from interface 1, amorphous InGa₃Zn₂O₈ under amorphous HfO₂", "stack": "amorphous HfO₂ on amorphous InGa₃Zn₂O₈", "series": ["interstitial F in a stack of amorphous HfO₂ on amorphous InGa₃Zn₂O₈, by its depth at interface 1, amorphous InGa₃Zn₂O₈ under amorphous HfO₂"], "model": "The clean cell has 260 atoms and is 11.0 × 11.0 Å in the plane. It repeats 14 Å of amorphous InGa₃Zn₂O₈ and 12 Å of amorphous HfO₂, with no vacuum. The periodic stack has 14 Å of amorphous InGa₃Zn₂O₈ and 12 Å of amorphous HfO₂, with two abrupt interfaces and no hydrogen. Both glasses were melted and quenched together, with walls to keep their cations from mixing, on the learned potential NEP89, and then annealed on the learned potential PET-MAD, while a restraint kept the layers from polarising along the normal. This one was chosen from 8 that r²SCAN relaxed, by their energies, gaps, built-in fields and odd coordinations. It was quenched as InGaZnO₄, and Ga then replaced half of the In, evenly in depth and on the sites with fewer neighbours. r²SCAN aged it by keeping whichever of 601 local disturbances lowered it, and relaxed its atoms and its period at a fixed area. The glass rearranged on that replacement, with atoms moving by up to 2.3 Å, so a site may have other neighbours than in the InGaZnO₄ stack. It is one model of many possible local structures.", "method": "Plane-wave PAW DFT in our DFT code, with waves that fade out about a cutoff of 510 eV and end at 561, the one k-point (¼, ¼, ¼) and 0.01 eV of Gaussian smearing. The meta-GGA r²SCAN and the screened hybrid HSE06 each relaxed all the atoms, at a fixed lattice. The learned potential PET-MAD, which knows no charge, relaxed 74 starts near this site and proposed 30 forms. Rough neutral single points, and then the relaxed states' orbitals, suggested which charges could be stable with the Fermi level between about 0.0 and 4.5 eV on HSE06's scale below. No charge past ±4 was tried, nor past ±2 in a cell that differs from the clean one only by an O atom or an added H. r²SCAN relaxed the likeliest forms, and some that were built by rule, with the charge +1, 0 or −1. In each charge that it held, it also relaxed any new form among the lowest two that another learned potential found from those forms and 32 or more distortions. That search had two rounds, whose starts and forms are counted together, repeats included. The second had more and other distortions, and handed up to twice as many forms to r²SCAN. HSE06 relaxed the lowest of them and further starts, with the charge +1, 0 or −1. Each charge's lowest state was then solved again, in every functional, with a free spin and a search for lower electronic states. A charge counts only if it stays at the defect. Its periodic images are removed by this study's own solution of Komsa and Pasquarello's model, with a Gaussian charge and a fitted dipole between layers of calculated permittivity, lined up at the far atoms. As a check, HSE06 relaxed each state again in a cell of twice the area, without that search. A layer's band edges are calculated apart, in the same functional on a k-mesh, and lined up by the potential at its inner atoms. They are the bulk material's, and lack a thin layer's confinement, though a monolayer's are those of the lone sheet. A crystal's have r²SCAN's shift from spin–orbit coupling, which nothing else has, and a glass's lie in the tails of its bands. No energy has vibrations or temperature.", "known_errors": "Against 10 measured levels of dangling bonds at Si and SiC under SiO₂, HSE06 was 0.58 eV off on average (28% of the gap). That failed our check, as it did no better between like cases than predicting no change. On Si its +1/0 levels were on average 0.31 eV too low (28%), and its 0/−1 levels 0.13 eV too high (12%). On SiC those of a C adatom over a second-layer C, which may not be the measured centre, were 2.01 eV too high (62%). Against 46 measured levels of main-group defects in bulk crystals, placed in the middle of such stacks' channels, HSE06 gave a value for 43, and was 0.13 eV off on average (7% of the gap). That missed our marks, but beat predicting no change between like cases. Against 24 measured levels of transition metals placed likewise, HSE06 was 0.18 eV off on average (13% of the gap). That passed our check. Against 9 measured levels in insulators, which are less surely assigned, HSE06 gave a value for 7, and was 0.54 eV off on average (8% of the insulator's calculated gap), mostly too low. That missed our marks, but beat predicting no change between like cases. Against 36 measured valence offsets at insulators, HSE06 was 0.73 eV off on average (36% of their size), mostly too low. That missed our marks, but beat predicting no change between like cases. HSE06's isotropic hyperfine couplings were a median of 22% from 9 measured ones. That missed our marks, but beat predicting no change between like cases. A 4×4 k-mesh moved r²SCAN's formation energies of seven defects by up to 0.03 eV (about 1%) in a stack on Si that is 12 Å wide, and a Si vacancy's by 0.18 eV (about 5%) in one of 11 Å. The search for forms had one round unless the method says two, and it can miss a lower one, above all in a glass. After one round, a harder search put some charge over 0.1 eV lower in r²SCAN in 18 of 70 random defects, by 0.55 eV on average (19% of those formation energies) and up to 1.3. After two, a third round did so in 8 of 50 others, by 0.47 eV on average (23% of those formation energies) and up to 1.0. A state with fewer than two unpaired electrons had our DFT code's light search for lower electronic states, and its standard one lowered none of 180 such states. In 139 defects, VASP's r²SCAN levels on the same structures differed by 0.02 eV on average (0.8% of the first layer's HSE06 gap).", "notes": ["In HSE06 these atoms have left their sites in the clean stack, by up to 2.4 Å: in charge +1, O73. The energies and levels of such a charge include that rearrangement.", "In charge 0 the atoms ended in different forms in HSE06 and r²SCAN, so part of their difference is one of structure.", "In HSE06's charge 0 and −1 the stack has rebonded well beyond the defect, and an atom over 5 Å away has moved by over 1 Å. Its energy and levels include that rearrangement.", "In HSE06's charge +1 the stack's own anions have bonded to each other (O73–O117), which takes two holes. A level that makes such a bond may be the stack's own, and the search reaches it beside only some defects.", "In HSE06's charge +1 the added atom has pushed one of the stack's own over 2 Å away. The place given is the added atom's, and the trap may lie several Å from it.", "The defect may have further levels in its own layer's wider gap, since a charge whose orbital lies in the bands of amorphous InGa₃Zn₂O₈ can't be kept on it here.", "In charge +1 it lies 2.4 Å into the amorphous HfO₂ from interface 1, amorphous InGa₃Zn₂O₈ under amorphous HfO₂.", "In HSE06 the valence band of amorphous HfO₂ reaches into the gap of amorphous InGa₃Zn₂O₈, to 0.55 eV, so a level or a Fermi level under that lies in that band."], "conventions": "Edges, levels and orbitals count from each functional's own valence edge of amorphous InGa₃Zn₂O₈, where that layer comes nearest to the defect. A formation energy has the Fermi level there, and exchanges atoms with F₂ molecules. Atoms keep their numbers in the clean stack. The near atoms' places count from the defect's centre, with z across the layers. Each is at its periodic image nearest that, so a bond may cross the cell's edge. An IAO charge is an atom's charge in our DFT code's intrinsic atomic orbitals. A distortion includes any shift of whole layers against each other, which so small a cell can exaggerate.", "band_edges_eV": {"HSE06": {"amorphous InGa₃Zn₂O₈": {"valence": 0.0, "conduction": 2.86}, "amorphous HfO₂": {"valence": 0.55, "conduction": 6.11}}, "HISS": {"amorphous InGa₃Zn₂O₈": {"valence": 0.0, "conduction": 3.81}, "amorphous HfO₂": {"valence": 0.59, "conduction": 6.95}}, "TASK": {"amorphous InGa₃Zn₂O₈": {"valence": 0.0, "conduction": 2.71}, "amorphous HfO₂": {"valence": 0.42, "conduction": 5.73}}, "r²SCAN": {"amorphous InGa₃Zn₂O₈": {"valence": 0.0, "conduction": 1.71}, "amorphous HfO₂": {"valence": 0.44, "conduction": 4.89}}}, "lowest held charges as the Fermi level rises through the gap of amorphous InGa₃Zn₂O₈": {"HSE06": ["+1", "−1"], "HISS": ["+1", "−1"], "TASK": ["+1", "−1"], "r²SCAN": ["+1", "−1"]}, "charge_transition_levels": [{"charges": "+1/0", "eV": {"HSE06": 2.21, "HISS": 2.62, "TASK": 0.98, "r²SCAN": 1.39}, "against amorphous InGa₃Zn₂O₈": {"in the gap": ["HSE06", "HISS", "TASK", "r²SCAN"]}, "in_HSE06": {"both_charges_can_be_the_lowest": false, "mass_weighted_distortion_angstrom_root_u": 26.1, "note": "The two charges differ in their bonds, so the distortion and any relaxation energy include that rebonding, which may have a barrier.", "from the edges of amorphous InGa₃Zn₂O₈, eV": {"over_valence": 2.21, "under_conduction": 0.65}, "from the edges of amorphous HfO₂, eV": {"over_valence": 1.66, "under_conduction": 3.9}, "eV in a cell of twice the area": 2.24}}, {"charges": "+1/−1", "eV": {"HSE06": 1.78, "HISS": 2.28, "TASK": 0.68, "r²SCAN": 0.83}, "against amorphous InGa₃Zn₂O₈": {"in the gap": ["HSE06", "HISS", "TASK", "r²SCAN"]}, "in_HSE06": {"both_charges_can_be_the_lowest": true, "mass_weighted_distortion_angstrom_root_u": 26.8, "note": "The two charges differ in their bonds, so the distortion and any relaxation energy include that rebonding, which may have a barrier.", "from the edges of amorphous InGa₃Zn₂O₈, eV": {"over_valence": 1.78, "under_conduction": 1.08}, "from the edges of amorphous HfO₂, eV": {"over_valence": 1.22, "under_conduction": 4.33}, "eV in a cell of twice the area": 1.82}}, {"charges": "0/−1", "eV": {"HSE06": 1.34, "HISS": 1.94, "TASK": 0.39, "r²SCAN": 0.27}, "against amorphous InGa₃Zn₂O₈": {"in the gap": ["HSE06", "HISS", "TASK", "r²SCAN"]}, "in_HSE06": {"both_charges_can_be_the_lowest": false, "mass_weighted_distortion_angstrom_root_u": 5.4, "note": "The two charges differ in their bonds, so the distortion and any relaxation energy include that rebonding, which may have a barrier.", "from the edges of amorphous InGa₃Zn₂O₈, eV": {"over_valence": 1.34, "under_conduction": 1.52}, "from the edges of amorphous HfO₂, eV": {"over_valence": 0.79, "under_conduction": 4.77}, "at the fixed atoms of charge 0": {"vertical_level_eV": 2.78, "relaxation_energy_eV": 1.43}, "eV in a cell of twice the area": 1.39}}], "U = E(q+1) + E(q−1) − 2E(q), in eV, by q": {"0": {"HSE06": -0.87, "HISS": -0.68, "TASK": -0.59, "r²SCAN": -1.12}}, "charge_states": [{"charge": "+1", "formation_energy_eV": {"HSE06": -3.15, "HISS": -3.8, "r²SCAN": -2.43}, "in_HSE06": {"net_spin_moment_mu_B": 0, "atoms": [{"atom": "F261", "bonds_angstrom": {"Zn57": 2.113, "Hf168": 2.159, "Hf146": 2.215}, "bond_angles_degrees": [103.7, 122.2, 133.9], "iao_charge": -0.55}, {"atom": "Zn57", "bonds_angstrom": {"O85": 1.902, "O237": 1.986, "O193": 2.106, "F261": 2.113}, "bond_angles_degrees": [82.1, 84.1, 91.9, 106.6, 137.4, 170.7], "iao_charge": 1.53, "iao_charge_in_the_clean_stack": 1.52}, {"atom": "O73", "bonds_angstrom": {"O117": 1.451, "Hf174": 2.14, "Hf164": 2.18}, "bond_angles_degrees": [67.5, 106.4, 120.3], "iao_charge": -0.44, "iao_charge_in_the_clean_stack": -0.92}, {"atom": "Hf146", "bonds_angstrom": {"O64": 2.005, "O229": 2.079, "O239": 2.11, "O84": 2.115, "O198": 2.125, "F261": 2.215}, "iao_charge": 1.6, "iao_charge_in_the_clean_stack": 1.57}, {"atom": "Hf168", "bonds_angstrom": {"O120": 1.979, "O248": 2.06, "O239": 2.07, "O255": 2.095, "O190": 2.124, "F261": 2.159}, "iao_charge": 1.58, "iao_charge_in_the_clean_stack": 1.54}, {"atom": "O117", "bonds_angstrom": {"O73": 1.451, "Hf174": 2.075, "Hf178": 2.192}, "bond_angles_degrees": [72.3, 119.3, 123.0], "iao_charge": -0.42, "iao_charge_in_the_clean_stack": -0.76}, {"atom": "Hf164", "bonds_angstrom": {"O221": 1.974, "O248": 2.035, "O88": 2.087, "O198": 2.093, "O73": 2.18, "O201": 2.372}, "iao_charge": 1.59, "iao_charge_in_the_clean_stack": 1.61}], "new_bonds_angstrom": {"Zn57–F261": 2.11, "O73–O117": 1.45, "O73–Hf164": 2.18, "O73–Hf174": 2.14, "Hf146–F261": 2.21, "Hf168–F261": 2.16, "Hf178–O242": 2.34}, "broken_bonds_angstrom": {"Zn57–O73": 2.89, "O73–Hf146": 3.29, "O73–Hf168": 4.19, "O117–Hf164": 3.17}, "largest_move_of_a_host_atom_angstrom": {"within 5 Å": 2.4, "beyond": 0.35}, "included_correction_for_periodic_images_eV": 0.03, "near_atoms_angstrom": {"Zn60": [-0.1, 1.08, -1.26], "O109": [1.08, 1.56, 0.4], "O72": [-1.55, 1.33, 0.0], "O190": [0.5, -1.19, 2.01], "O237": [0.16, -2.0, -1.38], "Hf171": [2.14, 0.15, 1.42], "Zn57": [-1.53, -2.16, -0.35], "O182": [2.62, -0.71, -0.62], "Hf170": [-0.57, 2.49, 1.37], "O82": [0.65, 0.25, -2.84], "F261": [-2.41, -1.26, 1.35], "O255": [-0.42, 1.1, 2.83], "Ga15": [1.7, -1.31, -2.23], "O85": [-2.85, -1.18, -1.31], "Hf168": [-1.27, -0.79, 3.12], "O193": [-0.34, -3.42, 0.85], "O259": [0.49, 2.93, -1.92], "O239": [-3.02, 0.3, 3.19], "O229": [-4.36, 1.28, 0.58], "Hf146": [-4.41, -0.42, 1.78], "O120": [-0.34, -0.89, 4.87], "O248": [-2.23, -2.43, 3.91], "O117": [-2.8, -4.37, 0.24], "O73": [-3.67, -3.53, 1.04], "O84": [5.43, -1.38, 0.29], "Hf178": [-1.06, -5.43, 1.06], "O88": [-2.05, -4.96, 2.77], "Hf164": [-3.66, -3.71, 3.21], "O198": [-4.99, -2.12, 2.91], "O64": [5.4, 0.38, 3.18], "Hf174": [-4.66, -5.28, 0.3], "O201": [-4.96, -5.47, 2.31], "O221": [-4.47, -4.61, 4.77]}}, "change of HSE06's formation energy in a cell of twice the area, eV": -0.03, "higher_forms_without_the_electronic_search": {"HSE06": [{"eV_higher": 0.18, "net_spin_moment_mu_B": 0, "new_bonds_angstrom": {"Zn57–O117": 2.12, "O73–Hf164": 2.72, "Hf178–O242": 2.33, "Hf178–F261": 2.16, "Hf179–F261": 2.19, "O193–O237": 1.45}, "broken_bonds_angstrom": {"Ga2–O195": 2.53, "Zn57–O237": 3.02, "Hf178–O193": 4.01, "Hf179–O193": 3.68}}], "r²SCAN": [{"eV_higher": 0.14, "net_spin_moment_mu_B": 0, "new_bonds_angstrom": {"Zn57–O117": 2.09, "Hf144–F261": 2.61, "Hf178–O242": 2.3, "Hf178–F261": 2.16, "Hf179–F261": 2.21, "O193–O237": 1.48}, "broken_bonds_angstrom": {"Zn57–O237": 3.05, "Hf178–O193": 4.08, "Hf179–O193": 3.73}}, {"eV_higher": 0.21, "net_spin_moment_mu_B": 0, "new_bonds_angstrom": {"Zn57–F261": 2.03, "O73–Hf164": 2.07, "O73–O198": 1.48, "Hf146–F261": 2.22, "Hf166–O221": 2.53, "Hf168–F261": 2.17}, "broken_bonds_angstrom": {"Zn57–O73": 3.87, "O73–Hf168": 3.68, "Hf146–O198": 3.04}}]}}, {"charge": "0", "formation_energy_eV": {"HSE06": -0.94, "HISS": -1.18, "r²SCAN": -1.04}, "in_HSE06": {"net_spin_moment_mu_B": 1, "atoms": [{"atom": "F261", "bonds_angstrom": {"Zn60": 2.007, "Zn57": 2.113, "Hf171": 2.406}, "bond_angles_degrees": [107.4, 120.6, 131.4], "iao_charge": -0.7}, {"atom": "O85", "bonds_angstrom": {"Ga21": 1.93, "Zn41": 2.03, "Zn57": 2.27}, "bond_angles_degrees": [99.1, 120.3, 140.5], "iao_charge": -0.6, "iao_charge_in_the_clean_stack": -1.11}, {"atom": "Zn60", "bonds_angstrom": {"O259": 1.984, "F261": 2.007, "O72": 2.064, "O213": 2.101, "O82": 2.117}, "iao_charge": 1.53, "iao_charge_in_the_clean_stack": 1.51}, {"atom": "O109", "bonds_angstrom": {"Hf170": 2.002, "Hf171": 2.067, "Hf147": 2.11}, "bond_angles_degrees": [104.7, 117.2, 137.8], "iao_charge": -0.75, "iao_charge_in_the_clean_stack": -0.94}, {"atom": "O89", "bonds_angstrom": {"Hf172": 1.922, "Hf147": 1.971}, "bond_angles_degrees": [126.5], "iao_charge": -0.73, "iao_charge_in_the_clean_stack": -0.81}, {"atom": "Hf173", "bonds_angstrom": {"O136": 1.999, "O210": 2.056, "O139": 2.071, "O229": 2.09, "O64": 2.245, "O243": 2.252}, "iao_charge": 1.55, "iao_charge_in_the_clean_stack": 1.55}, {"atom": "O137", "bonds_angstrom": {"Hf161": 1.977, "Hf178": 2.1, "Hf174": 2.184}, "bond_angles_degrees": [101.0, 102.4, 147.7], "iao_charge": -0.73, "iao_charge_in_the_clean_stack": -0.78}, {"atom": "Hf170", "bonds_angstrom": {"O72": 1.958, "O242": 1.983, "O109": 2.002, "O252": 2.022, "O255": 2.075}, "iao_charge": 1.5, "iao_charge_in_the_clean_stack": 1.5}], "new_bonds_angstrom": {"Zn57–F261": 2.11, "Zn60–O213": 2.1, "Zn60–F261": 2.01, "O64–Hf173": 2.24, "O137–Hf174": 2.18, "Hf171–F261": 2.41, "Hf178–O242": 2.1}, "broken_bonds_angstrom": {"Zn60–O109": 3.08, "O89–Hf173": 3.07, "O137–Hf170": 3.04, "Hf172–O242": 3.52}, "largest_move_of_a_host_atom_angstrom": {"within 5 Å": 1.26, "beyond": 1.07}, "hirshfeld_spins": {"O85": 0.84}, "hyperfine_couplings_MHz": [{"atom": "O85", "isotope": "O-17", "isotropic": -54.5, "principal_values": [-322.6, 79.1, 80.2]}, {"atom": "Ga21", "isotope": "Ga-69", "isotropic": -90.7, "principal_values": [-93.3, -90.1, -88.8]}, {"atom": "O227", "isotope": "O-17", "isotropic": -37.2, "principal_values": [-68.6, -21.9, -21.0]}, {"atom": "Zn41", "isotope": "Zn-67", "isotropic": -16.4, "principal_values": [-19.1, -16.0, -14.1]}], "localised_orbitals": [{"eV": 2.43, "spin": "down", "filling": 0.0, "share_on_the_near_atoms": 0.8, "largest_shares": {"O85": 0.78}}], "included_correction_for_periodic_images_eV": 0.0, "near_atoms_angstrom": {"F261": [0.0, 0.0, 0.0], "Zn60": [-0.65, 1.19, -1.48], "Zn57": [-1.18, -1.75, -0.03], "Hf171": [1.92, 0.16, 1.44], "O109": [1.2, 2.0, 0.85], "O190": [0.5, -1.34, 2.13], "O72": [-1.85, 1.79, 0.09], "O237": [0.02, -2.09, -1.54], "O182": [2.55, -0.73, -0.69], "Hf170": [-0.65, 2.49, 1.46], "O82": [0.48, 0.19, -2.97], "O255": [-0.35, 0.98, 2.84], "Ga15": [1.58, -1.3, -2.24], "O73": [-2.4, -1.32, 1.37], "O85": [-2.87, -1.22, -1.45], "O259": [0.32, 2.85, -1.96], "Hf168": [-1.34, -0.88, 3.11], "O213": [-2.47, 1.19, -2.52], "O136": [3.68, 1.16, 0.79], "Hf147": [1.77, 3.57, -0.43], "Ga21": [-2.49, -0.56, -3.22], "O242": [-0.13, 4.15, 0.5], "Hf161": [-3.41, 2.74, -0.61], "O229": [-4.39, 1.19, 0.55], "O252": [-1.01, 3.45, 3.2], "O137": [-2.88, 4.31, 0.47], "Zn41": [-4.9, -1.3, -1.56], "O89": [2.97, 4.3, 0.95], "Hf178": [-1.42, -5.25, 0.91], "Hf173": [5.15, 2.24, 1.61], "O139": [-4.4, 2.8, 2.97], "Hf172": [2.5, 4.73, 2.76], "O64": [5.35, 0.43, 2.92], "O243": [4.1, 3.41, 3.22], "O210": [-5.25, 3.53, 0.12], "Hf174": [-4.69, -5.46, 0.44]}}, "change of HSE06's formation energy in a cell of twice the area, eV": 0.0, "higher_forms_without_the_electronic_search": {"HSE06": [{"eV_higher": 0.2, "net_spin_moment_mu_B": 1, "new_bonds_angstrom": {"In28–O257": 2.18, "Zn57–O190": 2.2, "O64–Hf173": 2.07, "O89–Hf174": 2.2, "O136–Hf147": 2.79, "Hf164–F261": 2.1, "Hf178–F261": 2.22}, "broken_bonds_angstrom": {"Ga2–O91": 2.66, "Ga2–O195": 2.58, "In28–O132": 2.58, "Zn57–O85": 2.68, "O64–Hf180": 3.1, "O89–Hf173": 3.14, "O97–Hf178": 3.05, "O109–Hf147": 3.11, "O117–Hf164": 3.9, "Hf174–O257": 2.91}}, {"eV_higher": 0.25, "net_spin_moment_mu_B": 1, "new_bonds_angstrom": {"In28–O257": 2.21, "Zn57–O190": 2.2, "O64–Hf173": 2.04, "O89–Hf174": 2.22, "O136–Hf147": 2.81, "Hf146–F261": 2.27, "Hf164–F261": 2.08}, "broken_bonds_angstrom": {"Ga2–O195": 2.52, "In23–O212": 2.62, "In28–O132": 2.65, "Zn57–O85": 2.68, "O64–Hf180": 3.16, "O89–Hf173": 3.22, "O97–Hf178": 2.86, "O109–Hf147": 3.13, "O117–Hf164": 3.66, "Hf174–O257": 2.84}}], "r²SCAN": [{"eV_higher": 0.05, "net_spin_moment_mu_B": 1, "new_bonds_angstrom": {"In28–O257": 2.24, "O64–Hf173": 2.05, "O89–Hf174": 2.22, "O136–Hf147": 2.82, "Hf146–F261": 2.28, "Hf164–F261": 2.09}, "broken_bonds_angstrom": {"Ga2–O195": 2.52, "In28–O90": 3.44, "In28–O132": 2.61, "O64–Hf180": 3.02, "O89–Hf173": 3.19, "O109–Hf147": 3.09, "O117–Hf164": 3.65}}, {"eV_higher": 0.41, "net_spin_moment_mu_B": 1, "new_bonds_angstrom": {"Zn57–F261": 2.01, "O73–Hf164": 2.38, "Hf168–F261": 2.19}}, {"eV_higher": 0.72, "net_spin_moment_mu_B": 1, "new_bonds_angstrom": {"Hf168–F261": 2.06, "Hf179–F261": 2.15}}]}}, {"charge": "−1", "formation_energy_eV": {"HSE06": 0.41, "HISS": 0.76, "r²SCAN": -0.77}, "in_HSE06": {"net_spin_moment_mu_B": 0, "atoms": [{"atom": "F261", "bonds_angstrom": {"Zn60": 2.049, "Hf171": 2.371}, "bond_angles_degrees": [133.0], "iao_charge": -0.69}, {"atom": "Zn57", "bonds_angstrom": {"O73": 1.932, "O85": 1.941, "O237": 1.96}, "bond_angles_degrees": [94.9, 104.2, 160.9], "iao_charge": 1.53, "iao_charge_in_the_clean_stack": 1.52}, {"atom": "O193", "bonds_angstrom": {"Hf178": 2.066, "Hf144": 2.115, "Hf179": 2.13}, "bond_angles_degrees": [98.1, 102.9, 123.6], "iao_charge": -0.79, "iao_charge_in_the_clean_stack": -0.83}, {"atom": "Zn60", "bonds_angstrom": {"O259": 2.005, "O72": 2.047, "F261": 2.049, "O82": 2.085, "O213": 2.145}, "iao_charge": 1.53, "iao_charge_in_the_clean_stack": 1.51}, {"atom": "O109", "bonds_angstrom": {"Hf170": 1.998, "Hf171": 2.077, "Hf147": 2.11}, "bond_angles_degrees": [104.1, 115.0, 140.0], "iao_charge": -0.75, "iao_charge_in_the_clean_stack": -0.94}, {"atom": "O89", "bonds_angstrom": {"Hf172": 1.921, "Hf147": 1.976}, "bond_angles_degrees": [126.3], "iao_charge": -0.73, "iao_charge_in_the_clean_stack": -0.81}, {"atom": "Hf173", "bonds_angstrom": {"O136": 1.99, "O210": 2.054, "O229": 2.069, "O139": 2.078, "O243": 2.25, "O64": 2.268}, "iao_charge": 1.54, "iao_charge_in_the_clean_stack": 1.55}, {"atom": "O137", "bonds_angstrom": {"Hf161": 1.995, "Hf178": 2.098, "Hf174": 2.162}, "bond_angles_degrees": [100.9, 104.0, 147.7], "iao_charge": -0.74, "iao_charge_in_the_clean_stack": -0.78}], "new_bonds_angstrom": {"Zn60–O213": 2.14, "Zn60–F261": 2.05, "O64–Hf173": 2.27, "O137–Hf174": 2.16, "Hf171–F261": 2.37, "Hf178–O242": 2.1}, "broken_bonds_angstrom": {"Zn57–O193": 2.51, "Zn60–O109": 3.16, "O89–Hf173": 3.09, "O137–Hf170": 3.11, "Hf172–O242": 3.56}, "largest_move_of_a_host_atom_angstrom": {"within 5 Å": 1.28, "beyond": 1.11}, "included_correction_for_periodic_images_eV": 0.08, "near_atoms_angstrom": {"F261": [-0.02, 0.03, 0.06], "Zn60": [-0.69, 1.18, -1.5], "Zn57": [-1.44, -1.65, -0.25], "Hf171": [1.91, 0.14, 1.44], "O109": [1.24, 2.02, 0.87], "O237": [0.01, -2.06, -1.52], "O72": [-1.85, 1.8, 0.07], "O190": [0.54, -1.37, 2.15], "O182": [2.53, -0.72, -0.66], "Hf170": [-0.62, 2.47, 1.44], "O82": [0.48, 0.22, -2.93], "O255": [-0.29, 0.94, 2.82], "Ga15": [1.57, -1.28, -2.22], "O73": [-2.4, -1.43, 1.41], "O85": [-2.89, -1.03, -1.38], "O259": [0.32, 2.86, -1.93], "Hf168": [-1.3, -0.93, 3.08], "O193": [-0.3, -3.55, 0.93], "O213": [-2.56, 1.31, -2.54], "O136": [3.7, 1.14, 0.82], "Hf144": [0.73, -3.83, -0.89], "Hf147": [1.77, 3.6, -0.43], "Hf179": [1.27, -3.25, 2.33], "Hf161": [-3.41, 2.7, -0.67], "O229": [-4.37, 1.18, 0.56], "O137": [-2.91, 4.3, 0.41], "O89": [2.99, 4.31, 0.95], "Hf178": [-1.47, -5.26, 0.87], "Hf173": [5.18, 2.22, 1.59], "O139": [-4.37, 2.8, 2.96], "Hf172": [2.53, 4.7, 2.78], "O64": [5.41, 0.43, 2.96], "O243": [4.13, 3.38, 3.21], "O210": [-5.26, 3.49, 0.08], "Hf174": [-4.71, -5.5, 0.41]}}, "change of HSE06's formation energy in a cell of twice the area, eV": 0.05, "higher_forms_without_the_electronic_search": {"r²SCAN": [{"eV_higher": 0.27, "net_spin_moment_mu_B": 0, "new_bonds_angstrom": {"Zn57–F261": 2.17, "Zn60–O213": 2.15, "O64–Hf173": 2.4, "O73–Hf164": 2.44, "O137–Hf174": 2.15, "Hf168–F261": 2.24, "Hf170–F261": 2.28, "Hf171–O255": 2.37, "Hf178–O242": 2.1}, "broken_bonds_angstrom": {"Zn57–O193": 2.52, "Zn60–O109": 2.89, "O89–Hf173": 2.93, "O137–Hf170": 3.27, "Hf172–O242": 3.6}}, {"eV_higher": 0.34, "net_spin_moment_mu_B": 0, "new_bonds_angstrom": {"In28–O257": 2.19, "O64–Hf173": 2.09, "O89–Hf174": 2.2, "Hf164–F261": 2.09, "Hf178–F261": 2.24}, "broken_bonds_angstrom": {"Ga2–O195": 2.48, "In28–O90": 3.42, "In28–O132": 2.54, "O64–Hf180": 2.94, "O89–Hf173": 3.13, "O97–Hf178": 3.02, "O109–Hf147": 3.08, "O117–Hf164": 3.91, "Hf174–O257": 2.87}}, {"eV_higher": 0.38, "net_spin_moment_mu_B": 0, "new_bonds_angstrom": {"In28–O257": 2.24, "O64–Hf173": 2.06, "O89–Hf174": 2.23, "Hf146–F261": 2.28, "Hf164–F261": 2.08}, "broken_bonds_angstrom": {"Ga2–O195": 2.4, "In28–O90": 3.42, "In28–O132": 2.62, "O64–Hf180": 2.97, "O89–Hf173": 3.2, "O109–Hf147": 3.14, "O117–Hf164": 3.64}}, {"eV_higher": 0.55, "net_spin_moment_mu_B": 0, "new_bonds_angstrom": {"Zn57–O117": 2.23, "Zn57–F261": 2.09, "Zn60–O237": 2.01, "Zn60–F261": 2.09, "O73–Hf164": 2.19, "Hf168–F261": 2.12}, "broken_bonds_angstrom": {"Zn57–O237": 2.76, "Zn60–O259": 3.29, "O109–Hf147": 3.01}}, {"eV_higher": 0.66, "net_spin_moment_mu_B": 0, "new_bonds_angstrom": {"Hf164–F261": 2.05, "Hf174–F261": 2.17}, "broken_bonds_angstrom": {"In23–O91": 2.79, "O109–Hf147": 2.86, "O117–Hf164": 3.53}}, {"eV_higher": 1.33, "net_spin_moment_mu_B": 0, "new_bonds_angstrom": {"Hf168–F261": 2.04, "Hf179–F261": 2.06}}]}}], "agreement_of_the_functionals": {"formation_energies_of_one_sign": "2 of 3"}, "run_times": ["r²SCAN relaxation in our DFT code (260 atoms): 227 s on 16 vCPUs (AMD EPYC).", "search of the defect's forms with the learned potential PET-MAD, 2 runs (261 atoms): 289 to 578 s each on 16 vCPUs (AMD EPYC).", "r²SCAN single point with a search for lower states in our DFT code (260 atoms): 201 s on 32 vCPUs (AMD EPYC).", "r²SCAN rough single points on the proposed forms in our DFT code, 6 runs (261 atoms): 183 to 375 s each on 16 vCPUs (AMD EPYC 9755, Intel Xeon 6975P-C).", "r²SCAN relaxation in our DFT code, 32 runs (260 to 261 atoms): 14 to 62 s each on one H100.", "relaxations with a learned potential, and not DFT, 5 runs (261 atoms): 10 to 21 s each on one shared H100.", "r²SCAN single point with a search for lower states in our DFT code, 4 runs (261 atoms): 19 to 22 s each on one H100.", "HSE06 relaxation in our DFT code (260 atoms): 405 s on 32 vCPUs (AMD EPYC).", "HSE06 single point with a search for lower states in our DFT code (260 atoms): 1,134 s on 32 vCPUs (AMD EPYC).", "HSE06 relaxation in our DFT code, 9 runs (261 to 521 atoms): 26 to 220 s each on one H100.", "HSE06 single point with a search for lower states in our DFT code, 4 runs (261 atoms): 64 to 72 s each on one H100.", "HISS single point with a search for lower states in our DFT code, 3 runs (261 atoms): 80 to 100 s each on one H100.", "HISS single point with a search for lower states in our DFT code (260 atoms): 1,857 s on 32 vCPUs (Intel Xeon).", "TASK single point with a search for lower states in our DFT code, 3 runs (261 atoms): 19 to 27 s each on one H100.", "TASK single point with a search for lower states in our DFT code (260 atoms): 219 s on 32 vCPUs (AMD EPYC).", "HSE06 relaxation in our DFT code (520 atoms): 54 s on one H200."]}